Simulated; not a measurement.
{"formula": "Cs2ReOCl5", "space_group": "I4mm", "property": "Bader charges", "method": {"name": "r²SCAN+rVV10, with Bader's analysis of the density", "program": "our DFT code", "known_error": "In our tests on over 100 crystals, our DFT code's and VASP's mean charges of an element differed by 0.01 e in the median, and by about 0.3 e at most, in perchlorates, where our DFT code's match a calculation with all the electrons."}, "notes": ["Sites are numbered by element in the order of the structure's list, and are given only where an element's atoms differ by 0.05 e or more.", "A Bader charge is not an oxidation state: in a salt it's usually smaller, and in an alloy it also counts how the atoms share the space.", "Our own script averages the atoms' charges, and gives any maximum of the density on a bond between two like atoms of a non-metal or metalloid to those atoms.", "The values leave out spin–orbit coupling."], "caution": "The crystal's structure or ground state is in some doubt; see the notes after the results.", "structure": {"cell": {"a": 7.2, "c": 9.873}, "sites": [["Cs", "4b", 0, 0.5, 0], ["Re", "2a", 0, 0, 0.2285], ["O", "2a", 0, 0, 0.0587], ["Cl", "2a", 0, 0, 0.4798], ["Cl", "8c", 0.2336, 0.2336, 0.25]], "relaxed_in": "r²SCAN+rVV10", "starting_structure": "a calculated one from the Alexandria database"}, "values": {"mean_charges_e": {"Cs": 0.88, "Re": 2.1, "O": -0.78, "Cl": -0.62}, "charges_of_unlike_sites_e": {"Cl1": -0.67, "Cl2": -0.6}, "mean_basin_volumes_Å3": {"Cs": 35.7, "Re": 12.4, "O": 19.0, "Cl": 29.9}}, "ground_state": {"method": "r²SCAN+rVV10", "program": "our DFT code", "energy_above_hull_meV_per_atom": 51, "magnetic_order": "none"}, "notes_on_the_results": {"notes": ["The remaining notes are on the crystal's structure and ground state.", "At its size, the gap in r²SCAN+rVV10 is typically 20 to 40% too narrow, by our tests, and can be under half the real one."]}, "run_times": {"this_property": ["Our DFT code, r²SCAN+rVV10 single point with Bader charges (9 atoms, 144 k-points): 51 s on 4 vCPUs (Intel Xeon)."]}}